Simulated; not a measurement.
{"material": "amorphous SiO₂/largely crystalline HfO₂ with an oxide layer of 75% Dy and 25% Gd", "family": "dipole layers between amorphous silica and largely crystalline hafnia", "design": {"dopant": "Gd", "codopant": "Dy", "share": 75}, "added_cations_1e14_per_cm2": {"Dy": 5.44, "Gd": 1.81}, "method": "Learned potentials made this structure. NEP89 quenched the two films, and PET-MAD relaxed them, and then, with every mass set to 25 u, melted the middle of the stack at 5000 K, held it at 3200 K for 4.5 ps, cooled it to 1400 K in 9 ps and then to 100 K, and relaxed it. r²SCAN in VASP at 420 eV (PAW, Γ point, dipole correction) then relaxed it for up to 12 steps, towards 0.12 eV/Å. Atoms tagged 0 stayed where the potentials put them, and those tagged 2 moved as one body. A threshold shift is the vacuum step of a blank, which is the same stack with a layer of HfO₂, less this stack's. The learned potential is poor for open 4f shells, so it melted Y in place of Dy, and only the DFT relaxation tells the two apart. There Dy is trivalent, with its 4f electrons held in the core, so their levels are left out of the gap. The learned potential is poor for open 4f shells, so it melted Y in place of Gd, and only the DFT relaxation tells the two apart. There Gd is trivalent, with its 4f electrons held in the core, so their levels are left out of the gap. Our DFT code has no PAW file of Eu, Gd or Yb with 4f in the core, so VASP calculated these cells. The undoped ones are our DFT code's.", "check_against_measurements": "This method missed its check: for six elements, differences between mean shifts were 0.32 V off, where 0.25 was allowed and predicting no change gives 0.44. That supports a large change's direction, and not its size. The other quantities are unchecked. Measured with Dy alone, in other stacks: about −0.25 V from a 1 nm cap, of which an unknown share reached the interface (Van Elshocht et al., Journal of Vacuum Science and Technology B 27, 209, 2009). Measured with Gd alone, in other stacks: about −0.35 V from a cap of unknown dose, though +0.11 V without the gate's silicon overlayer (Caraveo-Frescas et al., Applied Physics Letters, 2012).", "limits": "There is no silicon channel, gate metal or fixed charge, and the layer was put at the interface by hand. The potentials have no explicit long-range electrostatics. PET-MAD's energies favour large dipoles more than r²SCAN's do, so it probably exaggerates differences between layers. The slab's free faces can set its gap. The melt's height is fixed by an assumed volume for each oxide, which the added thickness mostly repeats.", "note": "This is one small glass. Its step scatters from glass to glass by 0.6 to 1.2 V, depending on the layer, so only the mean of many is a prediction. A state's shares are of its weight inside VASP's PAW spheres, and another division would give other shares.", "caution": "Some of these results are doubtful; see the notes after them.", "zero_of_the_shifts": "The blank only adds HfO₂ to HfO₂, which should shift nothing, yet its vacuum step lies 0.26 ± 0.05 V from that of the stack with no layer, for an unknown cause. So the zero of these shifts is unsure by about that much, and those from the blank were mostly more negative than the measured ones.", "threshold_shift_of_all_cells_V": {"mean": -0.451, "standard_error": 0.075, "cells": 128, "mean_from_the_stack_with_no_layer": -0.186}, "r2SCAN": {"vacuum_step_hafnia_less_silica_eV": -3.004, "slab_gap_eV": 3.172, "highest_filled_state_shares": {"O": 0.95, "Si": 0.01, "Hf": 0.0, "Dy": 0.04, "Gd": 0.0}, "lowest_empty_state_shares": {"O": 0.14, "Si": 0.0, "Hf": 0.86, "Dy": 0.0, "Gd": 0.0}, "threshold_shift_V": 1.615, "largest_force_left_eV_per_angstrom": 0.139, "dopants": {"Dy": {"effective_coordination_number": 5.34, "oxygen_bond_angstrom": 2.271, "share_of_its_oxygens_on_Si": 0.45, "share_of_its_oxygens_on_Hf": 0.66}, "Gd": {"effective_coordination_number": 4.84, "oxygen_bond_angstrom": 2.253, "share_of_its_oxygens_on_Si": 0.67, "share_of_its_oxygens_on_Hf": 0.33}}, "Si_O_Si_bridges": 39, "oxygens_on_one_Si": 19, "O_O_bonds": 0}, "structure_from_the_learned_potentials": {"cell_angstrom": [10.5, 10.5, 29.0], "elements": "O O O Si O O Si Si O O O O O O Si O O Si Si O O O Si O O Si Si Si Si O O O Si Si O O O O O O O O O Si O Si O O O O O O Si Si Si O Si O Si O Si O O Si O Si Si O O O O O O O Hf O O O Hf O O O Hf O O O O Hf Hf Hf O Hf Hf Hf O Hf Hf O Hf O Hf Hf O O O Hf Hf O O O O O Hf O O O Hf O O O Hf Hf O Hf O Hf Hf O O O O O O O O O Hf O O O O O O O Dy Gd O O Gd O Dy O O Dy O O O O Dy Dy O Dy O O", "tags": "00101011101100111000011000001111010101111000110011001100011111110000110021212221121112122211212111211121221221111212221222212111111222112222121211111111111111111111", "positions_angstrom": [[1.993, 1.491, 8.798], [4.124, 2.274, 7.402], [1.986, 8.628, 12.23], [9.264, 4.665, 5.877], [8.83, 8.786, 9.945], [5.684, 2.677, 5.37], [4.706, 9.722, 9.492], [1.196, 1.952, 11.855], [8.134, 0.721, 10.237], [8.797, 4.752, 7.432], [6.736, 6.513, 11.442], [0.833, 5.724, 9.581], [2.145, 7.383, 7.862], [10.11, 0.345, 8.554], [5.141, 4.356, 9.791], [1.013, 0.412, 11.152], [3.761, 3.477, 9.541], [0.971, 0.713, 7.791], [4.201, 2.12, 5.796], [4.209, 0.537, 5.434], [8.827, 8.846, 5.887], [2.724, 2.046, 12.226], [8.748, 10.163, 9.149], [0.707, 1.694, 6.508], [6.186, 9.282, 5.866], [2.077, 8.446, 6.629], [9.853, 7.606, 6.197], [4.667, 9.713, 6.254], [6.977, 0.352, 11.291], [2.662, 6.974, 14.233], [4.292, 10.279, 18.368], [6.353, 4.504, 8.718], [0.854, 7.152, 8.826], [5.187, 1.449, 18.644], [7.365, 2.613, 7.501], [5.736, 3.746, 11.171], [4.688, 10.034, 7.843], [3.195, 9.771, 10.083], [1.793, 5.898, 11.982], [0.961, 8.397, 9.913], [7.236, 9.566, 12.276], [10.065, 7.369, 7.823], [2.804, 2.816, 5.223], [7.881, 3.848, 8.419], [5.544, 0.319, 10.431], [9.3, 8.822, 15.013], [1.689, 9.894, 7.234], [1.978, 3.761, 7.5], [9.642, 5.634, 11.578], [4.568, 5.847, 9.996], [3.549, 8.567, 5.954], [7.71, 10.076, 7.89], [2.639, 7.154, 12.634], [0.626, 5.122, 11.112], [2.926, 2.761, 8.369], [8.186, 3.61, 5.204], [1.425, 3.113, 6.114], [5.384, 8.302, 9.898], [0.306, 0.996, 14.582], [0.24, 1.831, 13.197], [5.259, 6.997, 10.895], [9.625, 10.313, 14.41], [6.874, 1.541, 12.42], [1.783, 9.477, 10.841], [9.304, 6.249, 5.461], [7.235, 2.443, 5.879], [7.643, 9.903, 6.28], [7.726, 0.898, 5.588], [8.539, 3.596, 9.832], [0.746, 3.444, 11.195], [0.268, 4.088, 5.544], [0.856, 7.983, 5.645], [8.218, 4.937, 23.743], [9.357, 8.418, 20.13], [1.674, 3.184, 23.367], [6.81, 8.537, 19.658], [8.215, 1.437, 23.739], [0.202, 10.185, 21.982], [9.588, 8.434, 22.268], [4.163, 1.652, 19.977], [7.761, 8.919, 15.631], [0.2, 3.186, 21.98], [5.171, 8.374, 18.361], [1.587, 1.412, 19.817], [10.212, 1.947, 15.796], [2.925, 10.192, 21.784], [4.042, 8.422, 20.118], [1.674, 10.185, 23.37], [1.674, 6.683, 23.363], [6.925, 6.684, 23.371], [4.978, 3.69, 14.136], [5.463, 5.028, 18.327], [4.34, 8.437, 22.266], [2.648, 10.166, 19.629], [2.968, 8.437, 23.736], [8.12, 10.154, 19.69], [7.932, 6.809, 19.675], [6.581, 6.788, 17.887], [6.921, 3.184, 23.368], [9.37, 10.092, 18.146], [7.952, 3.285, 19.663], [0.044, 4.936, 18.269], [0.525, 1.436, 23.796], [7.277, 1.974, 15.669], [2.968, 4.934, 23.734], [9.588, 1.435, 22.268], [8.728, 3.417, 15.678], [5.777, 8.438, 23.796], [5.45, 3.184, 21.978], [4.311, 4.602, 16.737], [6.998, 4.523, 16.492], [9.339, 4.899, 20.046], [2.537, 3.254, 19.712], [2.927, 6.686, 21.78], [1.474, 4.991, 19.982], [5.453, 6.686, 21.981], [4.336, 1.434, 22.268], [0.527, 4.938, 23.793], [10.278, 8.3, 16.198], [8.176, 10.185, 21.785], [6.923, 10.185, 23.368], [9.586, 4.935, 22.268], [8.218, 8.435, 23.741], [5.528, 3.072, 15.814], [0.527, 8.432, 23.794], [2.586, 6.664, 19.71], [0.132, 8.478, 18.201], [6.872, 5.079, 19.857], [1.555, 10.059, 17.874], [1.386, 3.383, 18.034], [9.254, 6.784, 18.165], [8.175, 6.685, 21.785], [0.203, 6.684, 21.974], [5.776, 4.935, 23.793], [9.823, 5.066, 16.336], [1.435, 6.583, 17.87], [4.339, 4.935, 22.264], [5.774, 1.434, 23.794], [2.921, 3.18, 21.781], [2.967, 1.436, 23.744], [4.067, 4.733, 19.957], [8.172, 3.188, 21.784], [1.521, 8.406, 19.796], [5.454, 10.186, 21.975], [3.136, 6.495, 16.187], [4.735, 2.314, 12.564], [9.144, 3.227, 18.064], [1.709, 0.426, 15.055], [7.036, 0.216, 14.329], [4.19, 7.256, 12.098], [7.865, 4.198, 11.771], [9.078, 1.496, 20.112], [6.054, 2.996, 18.717], [8.553, 7.706, 11.735], [6.583, 0.641, 18.929], [8.393, 4.066, 13.931], [4.477, 1.833, 17.182], [4.302, 8.423, 16.481], [8.176, 6.533, 16.157], [3.539, 0.0, 16.04], [4.985, 0.855, 14.621], [0.135, 1.453, 18.046], [9.126, 7.632, 13.941], [4.085, 6.654, 18.345]]}, "structure_after_r2SCAN": {"cell_angstrom": [10.5, 10.5, 29.0], "elements": "O O O Si O O Si Si O O O O O O Si O O Si Si O O O Si O O Si Si Si Si O O O Si Si O O O O O O O O O Si O Si O O O O O O Si Si Si O Si O Si O Si O O Si O Si Si O O O O O O O Hf O O O Hf O O O Hf O O O O Hf Hf Hf O Hf Hf Hf O Hf Hf O Hf O Hf Hf O O O Hf Hf O O O O O Hf O O O Hf O O O Hf Hf O Hf O Hf Hf O O O O O O O O O Hf O O O O O O O Dy Gd O O Gd O Dy O O Dy O O O O Dy Dy O Dy O O", "tags": "00101011101100111000011000001111010101111000110011001100011111110000110021212221121112122211212111211121221221111212221222212111111222112222121211111111111111111111", "positions_angstrom": [[1.993, 1.491, 8.798], [4.124, 2.274, 7.402], [1.946, 8.661, 12.169], [9.264, 4.665, 5.877], [8.841, 8.813, 9.921], [5.684, 2.677, 5.37], [4.673, 9.764, 9.464], [1.055, 1.977, 11.712], [8.116, 0.746, 10.198], [8.797, 4.752, 7.432], [6.675, 6.525, 11.38], [0.765, 5.695, 9.487], [2.145, 7.383, 7.862], [10.11, 0.345, 8.554], [5.137, 4.416, 9.676], [0.927, 0.414, 11.062], [3.776, 3.459, 9.556], [0.971, 0.713, 7.791], [4.201, 2.12, 5.796], [4.209, 0.537, 5.434], [8.827, 8.846, 5.887], [2.542, 2.05, 12.224], [8.746, 10.186, 9.125], [0.707, 1.694, 6.508], [6.186, 9.282, 5.866], [2.077, 8.446, 6.629], [9.853, 7.606, 6.197], [4.667, 9.713, 6.254], [6.942, 0.401, 11.227], [2.523, 6.956, 14.043], [4.259, 10.378, 18.056], [6.352, 4.544, 8.624], [0.854, 7.152, 8.826], [5.042, 1.548, 18.34], [7.365, 2.613, 7.501], [5.74, 3.86, 11.072], [4.688, 10.034, 7.843], [3.164, 9.795, 10.06], [1.752, 5.902, 11.815], [0.936, 8.384, 9.903], [7.142, 9.584, 12.184], [10.065, 7.369, 7.823], [2.804, 2.816, 5.223], [7.881, 3.848, 8.419], [5.486, 0.395, 10.396], [9.234, 8.889, 14.84], [1.689, 9.894, 7.234], [1.978, 3.761, 7.5], [9.596, 5.649, 11.529], [4.539, 5.904, 9.847], [3.549, 8.567, 5.954], [7.71, 10.076, 7.89], [2.567, 7.16, 12.468], [0.554, 5.117, 11.002], [2.926, 2.761, 8.369], [8.186, 3.61, 5.204], [1.425, 3.113, 6.114], [5.385, 8.364, 9.881], [0.073, 1.078, 14.332], [-0.04, 1.926, 12.956], [5.215, 7.023, 10.798], [9.425, 10.374, 14.164], [6.826, 1.588, 12.358], [1.736, 9.504, 10.785], [9.304, 6.249, 5.461], [7.235, 2.443, 5.879], [7.643, 9.903, 6.28], [7.726, 0.898, 5.588], [8.482, 3.615, 9.86], [0.695, 3.463, 11.027], [0.268, 4.088, 5.544], [0.856, 7.983, 5.645], [8.042, 5.052, 23.352], [9.21, 8.529, 19.768], [1.498, 3.299, 22.976], [6.698, 8.675, 19.233], [8.04, 1.553, 23.347], [0.026, 10.3, 21.59], [9.413, 8.55, 21.877], [4.03, 1.691, 19.684], [7.715, 8.915, 15.498], [0.024, 3.302, 21.588], [5.052, 8.44, 17.984], [1.498, 1.543, 19.46], [9.975, 2.03, 15.535], [2.749, 10.307, 21.392], [3.91, 8.522, 19.751], [1.499, 10.3, 22.978], [1.499, 6.799, 22.971], [6.749, 6.8, 22.979], [4.896, 3.781, 13.817], [5.361, 5.124, 17.938], [4.165, 8.552, 21.874], [2.565, 10.286, 19.27], [2.793, 8.552, 23.344], [7.994, 10.274, 19.306], [7.8, 6.935, 19.243], [6.447, 6.889, 17.499], [6.746, 3.3, 22.976], [9.284, 10.203, 17.811], [7.761, 3.383, 19.308], [-0.104, 5.067, 17.957], [0.35, 1.551, 23.404], [7.093, 2.07, 15.396], [2.793, 5.05, 23.342], [9.412, 1.55, 21.876], [8.508, 3.483, 15.552], [5.602, 8.554, 23.404], [5.275, 3.299, 21.586], [4.124, 4.662, 16.421], [6.769, 4.526, 16.355], [9.183, 4.998, 19.682], [2.415, 3.388, 19.329], [2.751, 6.802, 21.388], [1.337, 5.092, 19.649], [5.277, 6.802, 21.59], [4.16, 1.55, 21.876], [0.352, 5.053, 23.402], [10.386, 8.52, 15.896], [8.001, 10.301, 21.393], [6.748, 10.3, 22.976], [9.411, 5.051, 21.877], [8.043, 8.55, 23.35], [5.284, 3.088, 15.5], [0.352, 8.548, 23.402], [2.46, 6.762, 19.36], [0.017, 8.578, 17.878], [6.752, 5.201, 19.46], [1.497, 10.21, 17.547], [1.215, 3.514, 17.695], [9.152, 6.915, 17.783], [7.999, 6.8, 21.394], [0.027, 6.8, 21.582], [5.601, 5.05, 23.401], [9.689, 5.121, 16.074], [1.298, 6.675, 17.58], [4.164, 5.05, 21.872], [5.599, 1.55, 23.402], [2.746, 3.296, 21.389], [2.792, 1.552, 23.352], [3.906, 4.857, 19.631], [7.997, 3.304, 21.392], [1.412, 8.527, 19.432], [5.279, 10.301, 21.583], [2.958, 6.54, 15.961], [4.604, 2.35, 12.255], [8.955, 3.306, 17.721], [1.493, 0.547, 14.778], [6.833, 0.191, 14.225], [4.131, 7.257, 11.987], [7.772, 4.289, 11.763], [8.967, 1.609, 19.753], [5.849, 3.1, 18.468], [8.488, 7.712, 11.629], [6.51, 0.822, 18.559], [8.081, 4.608, 14.015], [4.194, 1.978, 16.964], [4.118, 8.535, 16.172], [8.001, 6.447, 15.587], [3.284, 0.106, 15.806], [4.792, 1.047, 14.492], [0.026, 1.562, 17.758], [9.049, 7.653, 13.808], [3.979, 6.734, 18.028]]}, "notes_on_the_results": {"known_limit": "Where our DFT code holds a lanthanide's 4f shell in the core, it uses pslibrary's PAW files with an added f projector. That projector was set by agreement with VASP, so a repeat in VASP isn't wholly independent. "}, "run_times": ["melt and quench of 2 cells with the learned potential PET-MAD, 64 runs (164 atoms): 3,601 to 6,739 s each on 4 vCPUs (AMD EPYC).", "r²SCAN relaxation in VASP, 128 runs (164 atoms): 1,107 to 6,938 s each on 16 vCPUs (AMD EPYC, Intel Xeon).", "HSE06 single point in VASP, 4 runs (164 atoms): 1,391 to 2,169 s each on 16 vCPUs (AMD EPYC, Intel Xeon)."]}